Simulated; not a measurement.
{"formula": "Ba2SmInSe5", "space_group": "Cmc2_1", "property": "dielectric response", "method": {"name": "r²SCAN perturbation theory for the field, and r²SCAN+rVV10 finite displacements for the vibrations, at 0 K", "program": "our DFT code", "known_error": "In our tests against measurements, in r²SCAN, electronic permittivities of main-group and closed-shell compounds were typically 4% too high (65 crystals), and static ones under 20 were 4% off (85, mostly measured at room temperature), but no tested crystal had 4f in the core without being an oxide."}, "notes": ["The indices and the reflectance, at normal incidence, hold well below the gap and above the vibrations, and the polarisability is by Clausius and Mossotti's relation. A single permittivity is a mean over directions, and the single index and the reflectance follow from the mean electronic permittivity. The principal indices are listed lowest first, and the birefringence is their spread.", "Tensors have x along a and y in the plane of a and b, and a Born tensor is that of the atom at its site's listed position, with a row for each direction of the field. An element's sites are numbered in the structure's order.", "The listed frequencies are harmonic, at Γ and transverse, with each degenerate set given once. Stability away from Γ wasn't calculated.", "The static permittivity is for a cell that keeps its shape, so it leaves out any part from a piezoelectric strain.", "The remaining notes are on the crystal's structure and ground state.", "Sm is calculated as trivalent, with its 4f electrons held in the core, so their moment and levels are left out. Its PAW file is pslibrary's, regenerated with an added f projector that was set by agreement with VASP.", "Sm's empty 4f level may really lie below the conduction band, and narrow the gap.", "The gap in r²SCAN+rVV10 is typically 20 to 30% too narrow, by our tests."], "structure": {"cell": {"a": 4.302, "b": 18.905, "c": 13.325}, "sites": [["Ba", "4a", 0, 0.1164, 0], ["Ba", "4a", 0, 0.1312, 0.3675], ["Sm", "4a", 0, 0.211, 0.6646], ["In", "4a", 0, 0.4486, 0.2449], ["Se", "4a", 0, 0.0481, 0.6322], ["Se", "4a", 0, 0.2909, 0.021], ["Se", "4a", 0, 0.3143, 0.3158], ["Se", "4a", 0, 0.3588, 0.6813], ["Se", "4a", 0, 0.4948, 0.9166]], "relaxed_in": "r²SCAN+rVV10", "starting_structure": "a measured one from the Crystallography Open Database"}, "values": {"static_permittivity": 13.4, "electronic_permittivity": 6.21, "ionic_permittivity": 7.19, "refractive_index": 2.49, "principal_refractive_indices": [2.45, 2.473, 2.549], "birefringence": 0.099, "reflectance_below_the_gap": 0.182, "electronic_polarisability_Å3_per_formula_unit": 41.0, "static_permittivity_tensor": [[13.9, 0, 0], [0, 13.6, 0], [0, 0, 12.7]], "electronic_permittivity_tensor": [[6.5, 0, 0], [0, 6.0, 0], [0, 0, 6.12]], "born_charges_e": [{"site": "Ba1", "mean": 2.66, "tensor": [[2.48, 0, 0], [0, 2.63, 0.36], [0, 0.27, 2.87]]}, {"site": "Ba2", "mean": 2.77, "tensor": [[2.71, 0, 0], [0, 2.72, -0.36], [0, 0.06, 2.87]]}, {"site": "Sm", "mean": 3.66, "tensor": [[4.56, 0, 0], [0, 3.63, -0.25], [0, -0.25, 2.79]]}, {"site": "In", "mean": 2.78, "tensor": [[3.02, 0, 0], [0, 2.87, 0.12], [0, 0.22, 2.45]]}, {"site": "Se1", "mean": -2.12, "tensor": [[-2.72, 0, 0], [0, -2.11, -0.06], [0, 0.08, -1.53]]}, {"site": "Se2", "mean": -2.63, "tensor": [[-3.4, 0, 0], [0, -1.83, 0.01], [0, 0.03, -2.67]]}, {"site": "Se3", "mean": -2.45, "tensor": [[-2.62, 0, 0], [0, -2.49, -0.05], [0, -0.12, -2.24]]}, {"site": "Se4", "mean": -2.54, "tensor": [[-2.15, 0, 0], [0, -3.03, -0.04], [0, -0.12, -2.43]]}, {"site": "Se5", "mean": -2.14, "tensor": [[-1.89, 0, 0], [0, -2.4, 0.06], [0, 0.09, -2.12]]}], "infrared_active_frequencies_cm-1": [36, 42, 45, 58, 58, 58, 63, 63, 69, 70, 76, 79, 79, 87, 95, 103, 103, 109, 111, 114, 115, 120, 120, 121, 131, 131, 138, 138, 143, 154, 155, 160, 166, 169, 171, 174, 174, 180, 191, 194, 236, 247], "permittivity_that_each_adds": [0.33, 0.01, 0.04, 0.05, 0.01, 0.13, 0.01, 0.0, 0.22, 0.17, 0.19, 0.36, 0.0, 0.02, 0.1, 0.02, 0.03, 0.17, 0.04, 0.08, 0.36, 0.07, 0.13, 1.04, 0.58, 0.57, 0.18, 0.57, 0.83, 0.08, 0.06, 0.11, 0.01, 0.0, 0.05, 0.01, 0.15, 0.08, 0.03, 0.21, 0.11, 0.01], "other_optical_frequencies_cm-1": [45, 56, 62, 67, 111, 115, 118, 144, 194], "highest_polar_longitudinal_frequency_cm-1": 248}, "ground_state": {"method": "r²SCAN+rVV10", "program": "our DFT code", "energy_above_hull_meV_per_atom": 0, "magnetic_order_without_4f_moments": "none"}, "notes_on_the_results": {"notes": ["Of the 7.19 that the ions add to the mean permittivity, 1.04 comes from the vibration at 121 cm⁻¹ (kinetic energy 68% Se and 31% Ba), 0.83 from that at 143 cm⁻¹ (82% Se and 14% Sm) and 0.58 from that at 131 cm⁻¹ (73% Se and 26% Ba). The lowest vibration that adds 0.1 or more is at 36 cm⁻¹ (47% Se, 21% Sm, 18% Ba and 13% In), and adds 0.33. The polar vibrations' mean frequency, weighted by what each adds and taken over inverse squares, is 93 cm⁻¹.", "The lowest optical vibration's kinetic energy is 47% Se, 21% Sm, 18% Ba and 13% In, and the highest one's 51% Se and 48% In."]}, "run_times": {"this_property": ["Our DFT code, r²SCAN+rVV10 finite-difference Γ-point phonons with their ground state (18 atoms, 40 k-points): 15 min on 16 vCPUs (AMD EPYC).", "Our DFT code, r²SCAN DFPT permittivity and Born charges with their ground state, 2 runs (18 atoms): 11 min (40 k-points, 80-point k-mesh for the field's response in a reduced basis) and 20 min (120 k-points, 576-point k-mesh for the field's response in a reduced basis) on 16 vCPUs.", "Together these used 12 vCPU-hours."]}}